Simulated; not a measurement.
{"formula": "YIr6Ge3Si", "space_group": "P-6m2", "property": "surface energy and work function", "of": {"face": "(1 0 -1 0)", "terminations": ["half a plane of Ir, with Y at 0.37 Å beneath it as cut", "half a plane of Ir, with 2 Ge at 0.82 Å beneath it as cut"]}, "method": {"name": "r²SCAN on a slab", "program": "dft", "known_error": "In our r²SCAN tests, work functions were 0.2 eV too low on average and up to 0.7 (37 faces of 16 crystals), and five elements' mean surface energies within 21% of measurement; compounds' are untested."}, "notes": ["The surface stress is rough: in our test on one face of a metal, it went from 0.8 to 1.9 N/m with the mesh and the thickness.", "The cut leaves half of one plane on each side, and a face that ends in a whole plane can have very different values.", "The cut breaks 18.2 Y–Ir (3.15 to 3.58 Å), 14.6 Ir–Ge (2.44 to 2.57 Å), 14.6 Y–Ge (3.07 Å), 10.9 Ir–Ir (2.88 to 2.91 Å) and 1.8 Ir–Si (2.43 Å) bonds per nm², for the two new faces together.", "The slab's two sides differ, so its energy and stress are their means, and any pair of numbers is in the order of the terminations.", "The slab is bare and stoichiometric. A learned potential (PET-OMat) chose its cut and starting positions, from which r²SCAN relaxed it, with its middle held. A reconstruction may have been missed, and no other thickness was tried.", "The values leave out spin–orbit coupling."], "structure": {"cell": {"a": 7.113, "c": 3.858}, "sites": [["Y", "1a", 0, 0, 0], ["Ir", "3j", 0.5303, 0.4697, 0], ["Ir", "3k", 0.2018, 0.7982, 0.5], ["Ge", "3k", 0.8058, 0.1942, 0.5], ["Si", "1c", "1/3", "2/3", 0]], "relaxed_in": "r²SCAN", "starting_structure": "a guess, made by putting other elements into another crystal's structure, and relaxing or resizing it with learned potentials", "slab": {"atoms": 44, "thickness_A": 12.3, "surface_cell": {"a": 7.11, "b": 7.72, "gamma": 90.0}}}, "values": {"mean_surface_energy_J_per_m2": 2.2, "work_function_eV": [3.58, 4.68], "mean_tensile_surface_stress_averaged_over_directions_N_per_m": 2.6, "outer_atoms_move_out_from_slab_middle_A": [{"Ir": -0.33}, {"Ir": -0.28}]}, "ground_state": {"method": "r²SCAN", "program": "dft", "energy_above_hull_meV_per_atom": 0, "magnetic_order": "none"}, "notes_on_the_results": {"notes": ["Another cut of this face gives 2.08 J/m², as the mean of its two sides."]}, "run_times": {"this_property": ["The learned potential PET-OMat, first guess at the structure, which DFT may not use (11 atoms): 6 s on 4 vCPUs (AMD EPYC).", "The learned potential PET-OMat, screening and relaxations of candidate slabs, 3 runs (at most 112 atoms): from 31 s (1 face) to 3.8 min (10 faces) on 16 vCPUs, summing to 5.2 min.", "r²SCAN relaxation in a fixed cell, 4 runs (cell with vacuum): from 18 s (33 atoms, 36 k-points, 6 steps) to 1.7 min (44 atoms, 30 k-points, 6 steps) on 16 vCPUs, summing to 4.3 min.", "r²SCAN single point, 6 runs: from 15 s (33 atoms, 64 k-points, cell with vacuum) to 91 s (44 atoms, 56 k-points, cell with vacuum) on 16 vCPUs, summing to 5.6 min.", "r²SCAN single point, 2 runs (11 atoms): 17 s (1,088 k-points) and 76 s (1,232 k-points) on 4 vCPUs (AMD EPYC).", "Together these used 4.1 vCPU-hours.", "These runs were for 4 cuts of its faces together."]}}